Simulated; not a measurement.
{"step": "cyclo[C(CH2CH3)(SiI)CHCHCHCH]* → cyclo[C(CH2CH3)(Si)CHCHCHCH]* + I*", "face": "NiSi(111)", "about": "Part of a network of reactions for the thermal atomic layer deposition of NiSi on itself. The slab was cut from the crystal at rev-vdW-DF2's lattice (a = 5.156, b = 3.364, c = 5.600 Å), and is 8.2 Å thick, with its lowest 57% of atoms held and Ni and Si outermost. In rev-vdW-DF2 it had the lowest surface energy, by only 1 to 3%, of 39 endings of 9 low-index faces that aren't polar, each in its smallest cell, at chemical potentials midway between those of the film's equilibria with its two neighbouring solids. In rev-vdW-DF2's tests of this slab with Cl, CO and an adatom, a finer k-mesh than the energies' moved an energy of adsorption by up to 0.01 eV (0.8%), a wider cell (where the site was the same) by 0.009 eV (0.7%), and more held layers by 0.03 eV (2.3%), where the percentages are of those energies' mean size.", "method": "Plane-wave PAW DFT in our DFT code. rev-vdW-DF2 made the structures and vibrations, from starts that learned potentials proposed, and r²SCAN+rVV10, optB88-vdW and RPBE are single points on those structures. optB88-vdW is close kin to rev-vdW-DF2, so their agreement shows little, and RPBE has no dispersion, so it binds large fragments too weakly. A star marks what is adsorbed. Each fragment is alone in its cell on a clean face, where a film that grows is crowded and rough. Energies are electronic, with no zero-point energy unless they say so. The slab is Ni42Si48, with its lowest 51 atoms held, in a cell of 1.16 nm² by 27.5 Å, with a dipole correction. Its k-mesh is 2×2 shifted for structures and 3×3 shifted for energies, which are extrapolated from a Gaussian smearing of 0.2 eV. Each energy had a search for lower electronic states. rev-vdW-DF2's also tested for a magnet, and the other methods have spin only where it found one. Wavenumbers are with the slab held still, so by the reduced mass the stretch of a bond to one of its atoms is too low, by up to about half where that atom is much the lighter. Reactants and products are each at their lowest found, and apart, from runs that aren't among those timed here. Atoms count as bonded within 1.22 times the sum of their covalent radii plus 0.1 Å, and hollows of different stacking aren't told apart.", "search": "The learned potential PET-MAD began 18 scans and 40 guesses with the bonds half made, and refined the lowest, which it also tried at 24 other places. Another learned potential climbed from 32 copies of the lowest tops. DFT tried 4 of the lowest paths, and a lower one may exist. Moves between sites and conformers are taken to be faster than the step. One calculator jumped between all these structures, which is the likely cause of any warning on its trajectory's energy.", "known_errors": ["Against 15 barriers of small molecules on Ru, Rh, Ir and NiAl, derived from measurements (three are those of functionals that match molecular beams, one of them RPBE), the mean absolute error was 0.41 eV (46% of the mean size) in rev-vdW-DF2, 0.50 (55%) in r²SCAN+rVV10, 0.35 (39%) in optB88-vdW and 0.16 (18%) in RPBE. On average rev-vdW-DF2 put the 7 from the gas 0.56 eV (77%) too low, the 5 splittings on the surface 0.29 eV (31%) too low and the 3 recombinations 0.28 eV (22%) too high. In rev-vdW-DF2, 29 differences between them of over 0.2 eV (0.87 on average) were 58% off, and 86% had the right sign. So rev-vdW-DF2 missed our pass mark (0.2 eV and 25%, with differences under 50% off and 85% right in sign). RPBE met it. Trends between faces are barely tested. No measured case had a halogen, a precursor or a large ligand, or was on Mo or a silicide.", "A random 162 steps were searched again on PET-MAD alone, about three times as hard and from another seed. In rev-vdW-DF2 its top was over 0.1 eV lower (about 14% of a typical barrier) in 24, and that much higher in 11. Only 10 of the lower ones were converged saddles that lead to the products, and those were at most 0.5 eV lower.", "As a test of the program alone, VASP made r²SCAN+rVV10 single points on the same structures for 1099 steps of smaller fragments without spin. Its barriers differed from our DFT code's by a mean 0.004 eV (0.6% of their mean size), and by at most 0.03."], "outcome": "The top is a saddle that was converged on DFT's forces, with a negative curvature along its mode. DFT relaxations from its two sides gave the structures before and after it. Those could stop at 0.05 eV/Å, so either may be a shelf and no true minimum.", "top_above_the_reactants_eV": {"rev-vdW-DF2": 0.33, "r²SCAN+rVV10": 0.28, "optB88-vdW": 0.24, "RPBE": 0.13, "range": "0.20 eV, 82% of their mean size (0.09 eV without RPBE)"}, "reaction_energy_eV": {"rev-vdW-DF2": -0.58, "r²SCAN+rVV10": -0.71, "optB88-vdW": -0.62, "RPBE": -0.7, "range": "0.13 eV, 20% of their mean size (0.13 eV without RPBE)", "signs": "agree"}, "rates": {"about": "By transition-state theory, at kT/h over the highest in free energy of the top and the two sides, with no tunnelling, diffusion or count of equivalent paths. Where two fragments meet, a constant is per site, and is to be multiplied by both coverages. The adsorbate's atoms vibrate harmonically on a rigid slab, with imaginary modes and those under 50 cm⁻¹ raised to that, which understates the entropy of what is loosely bound.", "°C": [200, 300, 400], "forward": {"rev-vdW-DF2_zero_point_change_to_the_top_eV": 0.0, "rev-vdW-DF2_prefactor_over_the_top_at_300_°C_per_s": "1.5e+13", "log10_rate_constant_per_s": {"rev-vdW-DF2": [9.6, 10.2, 10.7], "r²SCAN+rVV10": [10.1, 10.7, 11.1], "optB88-vdW": [10.5, 11.0, 11.4], "RPBE": [11.7, 12.0, 12.3], "range": [2.1, 1.8, 1.6], "range_without_RPBE": [0.9, 0.8, 0.7]}}, "backward": {"rev-vdW-DF2_zero_point_change_to_the_top_eV": 0.0, "rev-vdW-DF2_prefactor_over_the_top_at_300_°C_per_s": "4.0e+12", "log10_rate_constant_per_s": {"rev-vdW-DF2": [2.9, 4.6, 5.8], "r²SCAN+rVV10": [2.0, 3.9, 5.2], "optB88-vdW": [3.5, 5.1, 6.2], "RPBE": [3.7, 5.3, 6.4], "range": [1.7, 1.4, 1.2], "range_without_RPBE": [1.5, 1.2, 1.0]}}}, "in_rev-vdW-DF2": {"apart": {"cyclo[C(CH2CH3)(SiI)CHCHCHCH]*": "Si to 1 Ni and 2 Si; C to 1 Si (×3); C to 1 Ni", "cyclo[C(CH2CH3)(Si)CHCHCHCH]*": "Si to 2 Ni and 3 Si; C to 1 Si (×2)", "I*": "I to 1 Si"}, "along_the_path": {"before": {"eV_against_the_top_on_the_structures_mesh": -0.05, "parting_Si9–I10_Å": 2.68, "bonded": "Si to 1 Ni and 3 Si; I to 1 Si; C to 1 Si (×2)"}, "top": {"eV_against_the_top_on_the_structures_mesh": 0.0, "parting_Si9–I10_Å": 3.29, "bonded": "Si to 1 Ni and 3 Si; I to 1 Si; C to 1 Si (×2)"}, "after": {"eV_against_the_top_on_the_structures_mesh": 0.0, "parting_Si9–I10_Å": 3.58, "bonded": "Si to 1 Ni and 3 Si; I to 1 Si; C to 1 Si (×2)"}}, "at_the_top": {"bonds_to_the_slab_Å": {"Si9–Ni(s)": [2.16], "Si9–Si(s)": [2.31, 2.62, 2.68], "I10–Si(s)": [2.62], "C11–Si(s)": [2.07], "C13–Si(s)": [1.95]}, "own_bonds_Å": {"C1–C5": 1.53, "C5–C8": 1.53, "C8–Si9": 1.91, "C8–C11": 1.56, "C11–C13": 1.55, "C13–C15": 1.5, "C8–C17": 1.5, "C15–C17": 1.34}, "bader_charge_e": -1.1, "bader_charges_e": {"C1": 0.03, "C5": 0.06, "C8": -0.58, "Si9": 0.92, "I10": -0.44, "C11": -0.53, "C13": -0.58, "C15": -0.04, "C17": -0.05}, "work_function_eV": {"clean": 4.92, "with_it": 4.38}, "d_band_centre_of_the_bonded_atoms_when_clean_eV": -2.02, "largest_move_of_a_slab_atom_Å": 0.86, "wavenumbers_cm-1": "22 40 54 92 105 109 117 162 174 199 227 243 338 349 366 396 483 571 600 706 749 760 778 802 902 915 933 972 993 1005 1039 1065 1074 1119 1133 1180 1206 1276 1304 1321 1361 1428 1445 1451 1580 2891 2926 2942 2944 2963 3005 3016 3078 3101", "structure_Å": "C1 0.00 0.00 4.79; H2 -0.81 -0.25 5.49; H3 0.81 0.48 5.35; H4 0.39 -0.95 4.38; C5 -0.52 0.92 3.68; H6 -1.35 0.43 3.14; H7 -0.95 1.83 4.13; C8 0.56 1.34 2.68; Si9 -0.08 2.27 1.14; I10 -2.41 4.20 2.43; C11 1.16 0.18 1.83; H12 0.90 -0.79 2.29; C13 2.69 0.41 1.83; H14 3.23 -0.48 2.19; C15 2.91 1.58 2.74; H16 3.90 1.98 2.95; C17 1.75 2.07 3.22; H18 1.65 2.93 3.87; Si(s) 1.13 3.65 -0.26; Si(s) 0.27 -0.13 -0.02; Ni(s) -1.46 1.45 -0.31; Si(s) -1.83 3.78 -0.09; Si(s) 3.39 0.65 0.03"}}, "doubts": ["Some of these results are doubtful; see the notes after them."], "notes_on_the_results": {"doubts": ["On a rigid slab the saddle has no imaginary mode, so its lowest one is left out of the rates.", "The top moves an atom of the slab by 0.86 Å, so it doesn't simply lie on the face as that was cut."]}, "run_times": ["a search for a fragment's poses with the learned potential PET-MAD (108 atoms): 821 s on 16 vCPUs (AMD EPYC).", "a search for a step's saddles with the learned potential PET-MAD (108 atoms): 2,416 s on 16 vCPUs (Intel Xeon).", "rev-vdW-DF2 search for a saddle and its ends in our DFT code, with the learned potential PET-MAD choosing the steps, 2 runs (108 atoms): 548 to 738 s each on 16 vCPUs (AMD EPYC).", "rev-vdW-DF2 relaxation of a slab in our DFT code (90 atoms): 40 s on 16 vCPUs (AMD EPYC).", "rev-vdW-DF2 single point on a slab in our DFT code, with a search for lower electronic states, 3 runs (90 to 108 atoms): 25 to 366 s each on 16 vCPUs (AMD EPYC).", "r²SCAN+rVV10 single point on a slab in our DFT code, with a search for lower electronic states, 2 runs (90 to 108 atoms): 171 to 544 s each on 16 vCPUs (AMD EPYC, Intel Xeon).", "optB88-vdW single point on a slab in our DFT code, with a search for lower electronic states, 2 runs (90 to 108 atoms): 38 to 207 s each on 16 vCPUs (AMD EPYC, Intel Xeon).", "RPBE single point on a slab in our DFT code, with a search for lower electronic states, 2 runs (90 to 108 atoms): 40 to 175 s each on 16 vCPUs (AMD EPYC, Intel Xeon).", "searches for saddles and their ends with a learned potential, and not DFT (108 atoms): 23 s on one shared H100.", "rev-vdW-DF2 force constants of an adsorbate by finite differences in our DFT code, 3 runs (108 atoms): 950 to 1,890 s each on 16 vCPUs (AMD EPYC, Intel Xeon)."]}